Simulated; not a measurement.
{"formula": "AgCuS", "space_group": "Pnma", "property": "point defect", "of": {"defect": "Cu vacancy"}, "method": {"name": "r²SCAN supercell at one k-point, searched from several starting structures in PBEsol, corrected for its size, and set against HSE06's band edges", "program": "VASP 6.6.1, with our DFT code for the band edges and the permittivity, and pydefect 0.10.1 for the correction"}, "notes": ["Aligned by the mean electrostatic potential, HSE06's valence-band top lies 0.68 eV below r²SCAN's, and its conduction-band bottom 0.12 eV below r²SCAN's, whose gap is 0.66 eV with the supercell's settings. Unless it is said below, a deep level stays put while those edges move, so its depth changes by that edge's shift.", "The remaining notes are on the crystal's structure and ground state.", "A measured crystal that otherwise matches it is reported with a distortion to a lower symmetry, which the calculated one lacks.", "r²SCAN puts Cu's and Ag's filled d levels too high, so such a compound's gap is typically 0.6 to 1.1 eV too narrow, and can close."], "values": {"host_band_gap_eV": 1.22, "stable_charges": [0, -1], "transition_levels": [{"charges": "0/-1", "above_valence_band_eV": 0.03, "below_conduction_band_eV": 1.19, "kind": "shallow acceptor"}], "formation_energy_with_fermi_level_at_valence_band_top_eV": {"0": 0.63, "-1": 0.67}, "formation_energy_with_fermi_level_in_mid_gap_eV": 0.05, "growth_for_these_energies": {"favours_the_defect": "most", "chemical_potentials_from_elements_at_0_K_eV": {"Cu": -0.21}, "in_equilibrium_with": ["the phases into which the crystal would decompose, in its place", "elemental Ag", "solid Ag₂S from the Materials Project", "solid CuS from our own calculations"]}, "opposite_growth": {"chemical_potentials_from_elements_at_0_K_eV": {"Cu": -0.17}, "in_equilibrium_with": ["the phases into which the crystal would decompose, in its place", "solid Cu₃S₂ (structure by analogy)", "solid CuS from our own calculations"], "adds_to_formation_energy_eV": 0.05}}, "structure": {"cell": {"a": 8.156, "b": 3.98, "c": 6.577}, "sites": [["Ag", "4c", 0.0127, 0.25, 0.1787], ["Cu", "4c", 0.24, 0.25, 0.8015], ["S", "4c", 0.2268, 0.25, 0.4519]], "relaxed_in": "r²SCAN", "starting_structure": "a measured one from the Crystallography Open Database"}, "ground_state": {"method": "r²SCAN", "program": "our DFT code", "energy_above_hull_meV_per_atom": 17, "magnetic_order": "none"}, "notes_on_the_results": {"notes": ["Charges from +1 to −1 were calculated, in a supercell of 48 atoms whose images lie 10.3 Å apart. There, at one mean-value k-point, away from Γ, VASP relaxed seven defect structures with PBEsol, and then, with r²SCAN, the best at each charge that the defect held. A relaxation stops, often at its first step in the second functional, once it is predicted to gain under 4 meV more in the first or 8 meV in the second, and that gain is counted. One that runs out of steps may have up to 50 meV left. The size correction (after Kumagai and Oba) uses a static permittivity of 12 to 22 by axis. Of two sites it is on the one that is lowest at a charge of −1, by 0.01 eV in PBEsol. Its other charges were started only there, and on another site its levels may differ.", "The level (0/−1) is shallow: no deeper state of its hole was found by a search that began in PBEsol, and a hydrogen-like model with a calculated band mass of 0.58 free-electron masses binds it by roughly 0.033 eV.", "At a charge of −1, its 3 nearest S (at first 2.24 to 2.30 Å away) move about 0.05 Å inwards.", "These energies put the crystal 17 meV per atom above its competing phases of other formulas, which is within the functional's error, so it is taken as level with them, which narrows the chemical potentials' range or fixes them.", "With the Fermi level less than 0.56 eV below the conduction-band bottom its energy is below zero, so it would form until it had pushed the Fermi level back.", "The remaining notes are on the crystal's structure and ground state.", "The crystal's relaxation began in space group Pmc2_1 with 12 atoms in the primitive cell, and ended within 0.03 Å of the higher symmetry of space group Pnma."], "on_the_method": {"known_error": "This sort of defect wasn't checked systematically, but donors' levels deeper than 0.1 eV were 0.4 eV from measured ones on average, and anion vacancies' 0.6 eV; formation energies were 0.5 eV off for Schottky and Frenkel pairs, nearly all in halides, and a like calculation of neutral oxygen vacancies was 0.8 eV off."}}, "run_times": {"this_property": ["Our DFT code, r²SCAN single point, 2 runs (12 atoms): 11 s (54 k-points) and 27 s (200 k-points) on 4 vCPUs (AMD EPYC).", "Our DFT code, HSE06 single point with band energies (12 atoms, 72 k-points, bands at 2 k-points): 1.9 min on 16 vCPUs (AMD EPYC).", "Our DFT code, r²SCAN single point with band energies (12 atoms, 108 k-points, bands at 4 k-points): 17 s on 4 vCPUs (AMD EPYC).", "Our DFT code, r²SCAN DFPT Γ-point phonons, permittivity and Born charges with their ground state (12 atoms, 200 k-points, further k-points of its own for the field's response): 2.9 min on 16 vCPUs (AMD EPYC).", "pydefect, finite-size charge corrections, 6 runs: 2 to 3 s each on 4 vCPUs (AMD EPYC), summing to 13 s.", "Its runs, timed or not, include those on the perfect crystal, and any on an element, but not those behind its hull of competing phases."]}}